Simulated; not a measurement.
{"formula": "Ag3ZrCl2F6", "space_group": "C2/m", "property": "relaxed structure and formation energy", "method": {"name": "r²SCAN", "program": "dft", "known_error": "On oxides and halides in our tests, it missed measured formation enthalpies by 0.07 eV per atom and volumes by 1% on average. Its competing phases and elements may have used any of our builds. Put on one zero, their energies agreed within 0.13 meV per atom in nine of ten, but about one magnetic run in fifty ended in another state."}, "notes": ["A learned potential took the relaxation's first steps, and DFT finished it. No distortion of lower symmetry was looked for, except any that an order of spins or orbitals brings, so the crystal may be unstable against one.", "The hull is built from a list of measured and predicted phases of these elements, in the same method. Most of those were relaxed by a learned potential and then loosely by DFT, which in a few left the potential's cell as it was.", "In our tests the cohesive energies of 22 transition metals missed by 0.4 eV per atom on average, and a compound carries its elements' errors in proportion.", "The states at the Fermi level are averaged over about 0.1 eV.", "A label such as Ag1 counts that element's sites, in the structure's order.", "Our list of phases has no other structure of this formula, so none was compared.", "Without a U, r²SCAN can turn an insulating oxide or halide with moments into a metal.", "r²SCAN can give a metal moments that are too large, or that the real one lacks, and can choose the wrong order."], "caution": "Some of these results are doubtful; see the notes after them.", "structure": {"cell": {"a": 12.997, "b": 6.776, "c": 4.764, "beta": 88.1}, "sites": [["Ag", "2a", 0, 0, 0], ["Ag", "4f", 0.25, 0.25, 0.5], ["Zr", "2d", 0, 0.5, 0.5], ["Cl", "4i", 0.1767, 0, 0.1855], ["F", "4i", 0.3646, 0, 0.7189], ["F", "8j", 0.0616, 0.2839, 0.7344]], "relaxed_in": "r²SCAN", "before_relaxation": {"source": "a calculated one from the Alexandria database", "space_group": "C2/m", "cell": {"a": 13.178, "b": 6.92, "c": 4.985, "beta": 90.23}, "sites": [["Ag", "2a", 0, 0, 0], ["Ag", "4f", 0.25, 0.25, 0.5], ["Zr", "2d", 0, 0.5, 0.5], ["Cl", "4i", 0.1761, 0, 0.2037], ["F", "4i", 0.3653, 0, 0.7057], ["F", "8j", 0.0615, 0.2853, 0.7325]]}}, "values": {"formation_energy_eV_per_atom": -2.194, "energy_above_hull_meV_per_atom": 51, "cohesive_energy_eV_per_atom": 4.04, "band_gap_eV": 0.0, "states_at_fermi_level_per_eV_per_atom": 0.29, "unenhanced_sommerfeld_coefficient_mJ_per_K2_per_mol_of_atoms": 0.69, "density_g_per_cm3": 4.75, "volume_Å3_per_atom": 17.47, "magnetic_order": "ferromagnetic", "kind_of_order_is_decided_in_this_method": false, "net_moment_μB_per_formula_unit": 1.0, "dimensions_of_bonding": 3, "is_polar": false, "nearest_neighbours_Å": {"Zr–F": 2.02, "Ag–F": 2.42, "Ag–Cl": 2.47}, "neighbours": {"Ag1": "4 F at 2.42 Å and 2 Cl at 2.49 Å [AgF₄Cl₂ octahedron, angles 75 to 105°]", "Ag2": "2 Cl at 2.47 Å and 4 F (2 at 2.51 and 2 at 2.67 Å)", "Zr": "6 F at 2.02 Å [ZrF₆ octahedron, angles 86 to 94°]", "Cl": "3 Ag (2 at 2.47 and 1 at 2.49 Å)", "F1": "1 Zr at 2.02 Å and 2 Ag at 2.51 Å", "F2": "1 Zr at 2.02 Å and 2 Ag at 2.42 and 2.67 Å"}, "shortest_distances_of_other_pairs_Å": {"Ag–Ag": 3.39, "Ag–Zr": 3.66}, "lowest_mixture_of_other_formulas": [{"formula": "Ag7Zr6F31", "space_group": "R-3", "share_of_atoms": 0.611, "formation_energy_eV_per_atom": -3.162, "structure_is_from": "the Materials Project"}, {"formula": "Ag3Cl4", "space_group": "P-1", "share_of_atoms": 0.211, "formation_energy_eV_per_atom": -0.626, "structure_is_by_analogy": true}, {"formula": "AgF2", "space_group": "Pbca", "share_of_atoms": 0.104, "formation_energy_eV_per_atom": -1.328, "structure_is_from": "the Materials Project"}, {"formula": "Ag3Cl5", "space_group": "C2/m", "share_of_atoms": 0.074, "formation_energy_eV_per_atom": -0.584, "structure_is_by_analogy": true}], "energy_above_that_mixture_meV_per_atom": 51}, "notes_on_the_results": {"notes": ["Through its 2 Cl and 4 F, Ag1 shares corners with 8 Ag (Ag–F/Cl–Ag 116 to 126°) and 4 Zr. Through its 2 Cl and 4 F, Ag2 shares edges with 2 Ag and 2 Zr, and corners with 4 Ag (Ag–F/Cl–Ag 116 to 126°). Through its 6 F, Zr shares edges with 4 Ag, and corners with 4 Ag.", "The formation energy is relative to fcc Ag, ω-Zr (lower in r²SCAN than its usual form), Cl₂ molecules and F₂ molecules.", "The magnetic order is undecided, since the lowest states are too close to rank with confidence.", "Its Fermi level lies about 0.4 eV below a gap of about 2.8 eV, with 1 hole between them for every 12 atoms."]}, "run_times": {"relaxation_and_ground_state": ["The learned potential PET-MAD, first guess at the structure, which DFT may not use (12 atoms): 16 s on 4 vCPUs (AMD EPYC).", "r²SCAN single point, 2 runs (12 atoms): 16 s (147 k-points, light settings) and 44 s (48 k-points, spin-polarised) on 4 vCPUs (Intel Xeon).", "r²SCAN single point, 19 runs (spin-polarised): from 7 s (12 atoms, 144 k-points, light settings) to 5.1 min (48 atoms, 144 k-points) on 16 vCPUs (Intel Xeon), summing to 16 min.", "r²SCAN relaxation (12 atoms, 192 k-points, spin-polarised, 5 steps): 23 s on 16 vCPUs (Intel Xeon).", "r²SCAN single point with band energies, 2 runs (12 atoms, 576 k-points, spin-polarised): 35 s (bands at 5 k-points) and 67 s (bands at 286 k-points) on 16 vCPUs (Intel Xeon).", "Together these used 5.0 vCPU-hours."]}}